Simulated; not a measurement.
{"formula": "Hf3NiSb7", "space_group": "Pnma", "property": "surface energy and work function", "of": {"face": "(1 0 1)", "termination": "Sb, with Sb at 0.16 Å and Sb at 0.64 Å beneath it as cut"}, "method": {"name": "r²SCAN on a slab", "program": "dft", "known_error": "In our r²SCAN tests, work functions were 0.2 eV too low on average and up to 0.7 (37 faces of 16 crystals), and five elements' mean surface energies within 21% of measurement; compounds' are untested."}, "notes": ["The slab has no spin, so any moment that Ni would take up at the face is left out.", "The surface stress is rough: in our test on one face of a metal, it went from 0.8 to 1.9 N/m with the mesh and the thickness.", "The cut breaks 13.5 Hf–Sb (2.95 to 3.15 Å), 4.5 Sb–Sb (3.15 Å), 2.2 Hf–Ni (3.36 Å) and 2.2 Ni–Sb (2.58 Å) bonds per nm², for the two new faces together.", "The slab is bare and stoichiometric. A learned potential (PET-OMat) chose its cut and starting positions, from which r²SCAN relaxed it. A reconstruction may have been missed, and no other thickness was tried.", "The values leave out spin–orbit coupling."], "structure": {"cell": {"a": 17.421, "b": 3.942, "c": 14.437}, "sites": [["Hf", "4c", 0.1073, 0.25, 0.0894], ["Hf", "4c", 0.1294, 0.25, 0.5294], ["Hf", "4c", 0.1527, 0.25, 0.8094], ["Ni", "4c", 0.062, 0.25, 0.3114], ["Sb", "4c", 0.2103, 0.25, 0.3148], ["Sb", "4c", 0.2525, 0.25, 0.978], ["Sb", "4c", 0.2722, 0.25, 0.6456], ["Sb", "4c", 0.4081, 0.25, 0.1749], ["Sb", "4c", 0.4291, 0.25, 0.4397], ["Sb", "4c", 0.4623, 0.25, 0.9232], ["Sb", "4c", 0.4777, 0.25, 0.7029]], "relaxed_in": "r²SCAN", "starting_structure": "a calculated one from the Materials Project", "slab": {"atoms": 44, "thickness_A": 11.1, "surface_cell": {"a": 3.94, "b": 22.63, "gamma": 90.0}}}, "values": {"surface_energy_J_per_m2": 0.99, "work_function_eV": 4.53, "tensile_surface_stress_averaged_over_directions_N_per_m": 0.7, "outer_atoms_move_out_from_slab_middle_A": {"Sb": -0.27}}, "ground_state": {"method": "r²SCAN", "program": "dft", "energy_above_hull_meV_per_atom": 28, "magnetic_order": "none"}, "run_times": {"this_property": ["The learned potential PET-OMat, first guess at the structure, which DFT may not use (44 atoms): 15 s on 4 vCPUs (AMD EPYC).", "The learned potential PET-OMat, screening and relaxations of candidate slabs, 3 runs (at most 112 atoms): from 92 s (1 face) to 4.2 min (6 faces) on 16 vCPUs, summing to 7.4 min.", "r²SCAN relaxation in a fixed cell, 3 runs (44 atoms, cell with vacuum, 6 steps): from 86 s (30 k-points) to 2.5 min (20 k-points) on 16 vCPUs (Intel Xeon), summing to 6.5 min.", "r²SCAN single point, 6 runs (44 atoms): from 2.2 min (252 k-points) to 7.0 min (56 k-points, cell with vacuum) on 16 vCPUs (Intel Xeon), summing to 20 min.", "Together these used 9.1 vCPU-hours.", "These runs were for 3 cuts of its faces together."]}}